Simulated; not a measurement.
{"material": "amorphous Al₀.₈Be₀.₂O₁.₄ on GaN", "family": "amorphous insulators on GaN and silicon carbide", "design": {"channel": "GaN", "host": "Al", "guest": "Be", "share": 0.2, "nitrogen": 0}, "what": "one periodic stack of amorphous Al₀.₈Be₀.₂O₁.₄ and GaN(0001), with two interfaces", "formula": "Al44Be11Ga120H18N120O86", "method": "Quenched from the melt with the learned potential PET-MAD, and partly relaxed in r²SCAN with the channel's inner planes held. The barriers use this stack's line-up, HSE06 edges for the channel, and dielectric-dependent PBE0 edges for the vibrating glass. The channel is two mirrored halves, whose backs are capped with hydrogen and face each other across a gap.", "check_against_measurements": {"summary": "Barriers for holes were compared with 18 photoemission values from three groups, mostly of simple oxides on GaN. A change of insulator within one group's values was 0.63 eV off, against 1.03 eV for predicting no change, but among the metal oxides alone it was hardly better than predicting no change. Barriers for electrons failed the same check (1.6 eV off, no better than no change), and oxynitrides, the interface's own dipole and the other properties are unchecked.", "properties": {"barrier for holes": {"bar": "missed, with an error in a change of 0.63 eV, where 0.5 was allowed and predicting no change gives 1.03", "least_change_taken_as_resolved": "0.65 eV"}}, "failed": {"barrier for electrons": "an error in a change of 1.63 eV, against a bar of 0.50 and 1.60 for predicting no change"}}, "known_limit": "Against 12 measured cases on GaN and SiC, ten of this method's conduction edges were within about 0.8 eV, as often high as low. MgO's was about 3 eV too low, and that of an oxide of Al and Ti 1.5 eV too high. So a change in the barrier for electrons between insulators was no better than predicting none.", "caveats": ["By our own rule, a cell is partly crystallised if its cations' strongest Bragg peak is over half a perfect crystal's. Glassy ones have 0.15 to 0.4 of it, and some lie between.", "The hybrid's gaps of these glasses can miss those of real films by about 2 eV either way. Silica's is 9.9 eV against a measured 8.9 (Afanas'ev and Stesmans, 2000), and MgO's barriers on GaN are 2.3 eV for holes and 0.1 for electrons, against a measured 1.2 and 2.8 (Supardan and colleagues, 2019)."], "against_photoemission": "This very pair wasn't compared. In the check's Al₂O₃ on GaN, the insulator's conduction edge over the channel's valence edge is 0.13 eV above the median of 3 series of measurements (whose values span 0.8 eV), and the barrier for holes is within 0.1 eV of the median of 2 series of measurements (whose values span 0.8 eV). This design may miss by another amount.", "quench_ps": 13.8, "partly_crystallised": false, "strongest_bragg_peak_of_the_cations": 0.189, "barriers_ev": {"electrons": 2.837, "holes": 1.337}, "r2scan_gap_at_one_k_point_ev": 2.071, "largest_force_left_ev_angstrom": 0.153, "structure_from_learned_potential": {"lattice_angstrom": [[9.567, 5.524, 0.0], [-9.567, 5.524, 0.0], [0.0, 0.0, 45.325]], "sites_fractional": [["Ga", 0.0025, 0.4925, 0.6178], ["Ga", 0.1767, 0.8387, 0.615], ["Ga", 0.0082, 0.9963, 0.6197], ["Ga", 0.1691, 0.3278, 0.6205], ["Ga", 0.3409, 0.6668, 0.6206], ["Ga", 0.3393, 0.1682, 0.6195], ["Ga", 0.5044, 0.5018, 0.6196], ["Ga", 0.672, 0.8314, 0.618], ["Ga", 0.5024, 0.9985, 0.6195], ["Ga", 0.6748, 0.3386, 0.6186], ["Ga", 0.8415, 0.665, 0.6184], ["Ga", 0.8361, 0.1586, 0.6181], ["N", 0.1714, 0.6634, 0.6061], ["N", 0.3433, 0.0074, 0.6032], ["N", 0.1715, 0.1651, 0.6054], ["N", 0.3329, 0.4971, 0.6061], ["N", 0.5044, 0.8322, 0.6047], ["N", 0.5053, 0.335, 0.6054], ["N", 0.674, 0.6653, 0.605], ["N", 0.8404, 0.9951, 0.6047], ["N", 0.6716, 0.1673, 0.6064], ["N", 0.8404, 0.4996, 0.6037], ["N", 0.0046, 0.832, 0.6038], ["N", 0.0039, 0.3266, 0.6046], ["Ga", 0.1676, 0.6656, 0.5619], ["Ga", 0.3355, 0.0023, 0.5609], ["Ga", 0.1673, 0.1665, 0.5621], ["Ga", 0.3329, 0.4995, 0.5624], ["Ga", 0.5002, 0.8331, 0.5618], ["Ga", 0.5004, 0.3335, 0.5621], ["Ga", 0.6676, 0.6662, 0.5618], ["Ga", 0.8345, 0.999, 0.5616], ["Ga", 0.667, 0.1667, 0.5622], ["Ga", 0.834, 0.5001, 0.5612], ["Ga", 0.9998, 0.8334, 0.5612], ["Ga", 0.0009, 0.3322, 0.5616], ["N", 0.0, 0.5, 0.5476], ["N", 0.1667, 0.8333, 0.5476], ["N", 0.0, 0.0, 0.5476], ["N", 0.1667, 0.3333, 0.5476], ["N", 0.3333, 0.6667, 0.5476], ["N", 0.3333, 0.1667, 0.5476], ["N", 0.5, 0.5, 0.5476], ["N", 0.6667, 0.8333, 0.5476], ["N", 0.5, 0.0, 0.5476], ["N", 0.6667, 0.3333, 0.5476], ["N", 0.8333, 0.6667, 0.5476], ["N", 0.8333, 0.1667, 0.5476], ["Ga", 0.0, 0.5, 0.5044], ["Ga", 0.1667, 0.8333, 0.5044], ["Ga", 0.0, 0.0, 0.5044], ["Ga", 0.1667, 0.3333, 0.5044], ["Ga", 0.3333, 0.6667, 0.5044], ["Ga", 0.3333, 0.1667, 0.5044], ["Ga", 0.5, 0.5, 0.5044], ["Ga", 0.6667, 0.8333, 0.5044], ["Ga", 0.5, 0.0, 0.5044], ["Ga", 0.6667, 0.3333, 0.5044], ["Ga", 0.8333, 0.6667, 0.5044], ["Ga", 0.8333, 0.1667, 0.5044], ["N", 0.1667, 0.6667, 0.4903], ["N", 0.3333, 1.0, 0.4903], ["N", 0.1667, 0.1667, 0.4903], ["N", 0.3333, 0.5, 0.4903], ["N", 0.5, 0.8333, 0.4903], ["N", 0.5, 0.3333, 0.4903], ["N", 0.6667, 0.6667, 0.4903], ["N", 0.8333, 1.0, 0.4903], ["N", 0.6667, 0.1667, 0.4903], ["N", 0.8333, 0.5, 0.4903], ["N", 0.0, 0.8333, 0.4903], ["N", 1.0, 0.3333, 0.4903], ["Ga", 0.1667, 0.6667, 0.4471], ["Ga", 0.3333, 1.0, 0.4471], ["Ga", 0.1667, 0.1667, 0.4471], ["Ga", 0.3333, 0.5, 0.4471], ["Ga", 0.5, 0.8333, 0.4471], ["Ga", 0.5, 0.3333, 0.4471], ["Ga", 0.6667, 0.6667, 0.4471], ["Ga", 0.8333, 1.0, 0.4471], ["Ga", 0.6667, 0.1667, 0.4471], ["Ga", 0.8333, 0.5, 0.4471], ["Ga", 0.0, 0.8333, 0.4471], ["Ga", 1.0, 0.3333, 0.4471], ["N", 0.0, 0.5, 0.433], ["N", 0.1667, 0.8333, 0.433], ["N", 0.0, 0.0, 0.433], ["N", 0.1667, 0.3333, 0.433], ["N", 0.3333, 0.6667, 0.433], ["N", 0.3333, 0.1667, 0.433], ["N", 0.5, 0.5, 0.433], ["N", 0.6667, 0.8333, 0.433], ["N", 0.5, 0.0, 0.433], ["N", 0.6667, 0.3333, 0.433], ["N", 0.8333, 0.6667, 0.433], ["N", 0.8333, 0.1667, 0.433], ["Ga", 0.0, 0.5, 0.3898], ["Ga", 0.1667, 0.8333, 0.3898], ["Ga", 0.0, 0.0, 0.3898], ["Ga", 0.1667, 0.3333, 0.3898], ["Ga", 0.3333, 0.6667, 0.3898], ["Ga", 0.3333, 0.1667, 0.3898], ["Ga", 0.5, 0.5, 0.3898], ["Ga", 0.6667, 0.8333, 0.3898], ["Ga", 0.5, 0.0, 0.3898], ["Ga", 0.6667, 0.3333, 0.3898], ["Ga", 0.8333, 0.6667, 0.3898], ["Ga", 0.8333, 0.1667, 0.3898], ["N", 0.1667, 0.6667, 0.3757], ["N", 0.3333, 1.0, 0.3757], ["N", 0.1667, 0.1667, 0.3757], ["N", 0.3333, 0.5, 0.3757], ["N", 0.5, 0.8333, 0.3757], ["N", 0.5, 0.3333, 0.3757], ["N", 0.6667, 0.6667, 0.3757], ["N", 0.8333, 1.0, 0.3757], ["N", 0.6667, 0.1667, 0.3757], ["N", 0.8333, 0.5, 0.3757], ["N", 0.0, 0.8333, 0.3757], ["N", 1.0, 0.3333, 0.3757], ["H", 0.3333, 1.0, 0.3532], ["H", 0.1667, 0.1667, 0.3532], ["H", 0.3333, 0.5, 0.3532], ["H", 0.5, 0.8333, 0.3532], ["H", 0.6667, 0.6667, 0.3532], ["H", 0.6667, 0.1667, 0.3532], ["H", 0.8333, 0.5, 0.3532], ["H", 0.0, 0.8333, 0.3532], ["H", 1.0, 0.3333, 0.3532], ["Ga", 0.0029, 0.5033, 0.0009], ["Ga", 0.1607, 0.8317, 0.9983], ["Ga", 0.993, 0.9934, 0.9991], ["Ga", 0.1586, 0.3241, 0.0015], ["Ga", 0.339, 0.6721, 0.9983], ["Ga", 0.3292, 0.1725, 0.9979], ["Ga", 0.4995, 0.4996, 0.0002], ["Ga", 0.6645, 0.8348, 0.001], ["Ga", 0.4978, 0.0039, 0.0018], ["Ga", 0.6649, 0.3336, 0.0014], ["Ga", 0.8286, 0.6634, 0.0034], ["Ga", 0.8304, 0.1715, 0.0014], ["N", 0.1717, 0.6707, 0.0129], ["N", 0.327, 0.0017, 0.012], ["N", 0.1586, 0.1587, 0.0147], ["N", 0.3295, 0.4982, 0.0119], ["N", 0.4984, 0.8362, 0.0149], ["N", 0.499, 0.3347, 0.0145], ["N", 0.6628, 0.6677, 0.0151], ["N", 0.8317, 0.0041, 0.0136], ["N", 0.6641, 0.1687, 0.0154], ["N", 0.8343, 0.4976, 0.015], ["N", 0.9975, 0.8306, 0.0148], ["N", 0.9984, 0.3357, 0.0151], ["Ga", 0.1681, 0.668, 0.0568], ["Ga", 0.3317, 0.0005, 0.0564], ["Ga", 0.1657, 0.1648, 0.0573], ["Ga", 0.333, 0.5002, 0.0566], ["Ga", 0.4997, 0.8335, 0.0576], ["Ga", 0.4995, 0.3332, 0.0573], ["Ga", 0.6659, 0.6669, 0.0579], ["Ga", 0.8339, 0.0007, 0.0571], ["Ga", 0.6666, 0.167, 0.0581], ["Ga", 0.8336, 0.4991, 0.0579], ["Ga", 0.0006, 0.8338, 0.0575], ["Ga", 0.9998, 0.3337, 0.0578], ["N", 0.0, 0.5, 0.0714], ["N", 0.1667, 0.8333, 0.0714], ["N", 0.0, 0.0, 0.0714], ["N", 0.1667, 0.3333, 0.0714], ["N", 0.3333, 0.6667, 0.0714], ["N", 0.3333, 0.1667, 0.0714], ["N", 0.5, 0.5, 0.0714], ["N", 0.6667, 0.8333, 0.0714], ["N", 0.5, 0.0, 0.0714], ["N", 0.6667, 0.3333, 0.0714], ["N", 0.8333, 0.6667, 0.0714], ["N", 0.8333, 0.1667, 0.0714], ["Ga", 0.0, 0.5, 0.1146], ["Ga", 0.1667, 0.8333, 0.1146], ["Ga", 0.0, 0.0, 0.1146], ["Ga", 0.1667, 0.3333, 0.1146], ["Ga", 0.3333, 0.6667, 0.1146], ["Ga", 0.3333, 0.1667, 0.1146], ["Ga", 0.5, 0.5, 0.1146], ["Ga", 0.6667, 0.8333, 0.1146], ["Ga", 0.5, 0.0, 0.1146], ["Ga", 0.6667, 0.3333, 0.1146], ["Ga", 0.8333, 0.6667, 0.1146], ["Ga", 0.8333, 0.1667, 0.1146], ["N", 0.1667, 0.6667, 0.1287], ["N", 0.3333, 1.0, 0.1287], ["N", 0.1667, 0.1667, 0.1287], ["N", 0.3333, 0.5, 0.1287], ["N", 0.5, 0.8333, 0.1287], ["N", 0.5, 0.3333, 0.1287], ["N", 0.6667, 0.6667, 0.1287], ["N", 0.8333, 1.0, 0.1287], ["N", 0.6667, 0.1667, 0.1287], ["N", 0.8333, 0.5, 0.1287], ["N", 0.0, 0.8333, 0.1287], ["N", 1.0, 0.3333, 0.1287], ["Ga", 0.1667, 0.6667, 0.1719], ["Ga", 0.3333, 1.0, 0.1719], ["Ga", 0.1667, 0.1667, 0.1719], ["Ga", 0.3333, 0.5, 0.1719], ["Ga", 0.5, 0.8333, 0.1719], ["Ga", 0.5, 0.3333, 0.1719], ["Ga", 0.6667, 0.6667, 0.1719], ["Ga", 0.8333, 1.0, 0.1719], ["Ga", 0.6667, 0.1667, 0.1719], ["Ga", 0.8333, 0.5, 0.1719], ["Ga", 0.0, 0.8333, 0.1719], ["Ga", 1.0, 0.3333, 0.1719], ["N", 0.0, 0.5, 0.186], ["N", 0.1667, 0.8333, 0.186], ["N", 0.0, 0.0, 0.186], ["N", 0.1667, 0.3333, 0.186], ["N", 0.3333, 0.6667, 0.186], ["N", 0.3333, 0.1667, 0.186], ["N", 0.5, 0.5, 0.186], ["N", 0.6667, 0.8333, 0.186], ["N", 0.5, 0.0, 0.186], ["N", 0.6667, 0.3333, 0.186], ["N", 0.8333, 0.6667, 0.186], ["N", 0.8333, 0.1667, 0.186], ["Ga", 0.0, 0.5, 0.2292], ["Ga", 0.1667, 0.8333, 0.2292], ["Ga", 0.0, 0.0, 0.2292], ["Ga", 0.1667, 0.3333, 0.2292], ["Ga", 0.3333, 0.6667, 0.2292], ["Ga", 0.3333, 0.1667, 0.2292], ["Ga", 0.5, 0.5, 0.2292], ["Ga", 0.6667, 0.8333, 0.2292], ["Ga", 0.5, 0.0, 0.2292], ["Ga", 0.6667, 0.3333, 0.2292], ["Ga", 0.8333, 0.6667, 0.2292], ["Ga", 0.8333, 0.1667, 0.2292], ["N", 0.1667, 0.6667, 0.2433], ["N", 0.3333, 1.0, 0.2433], ["N", 0.1667, 0.1667, 0.2433], ["N", 0.3333, 0.5, 0.2433], ["N", 0.5, 0.8333, 0.2433], ["N", 0.5, 0.3333, 0.2433], ["N", 0.6667, 0.6667, 0.2433], ["N", 0.8333, 1.0, 0.2433], ["N", 0.6667, 0.1667, 0.2433], ["N", 0.8333, 0.5, 0.2433], ["N", 0.0, 0.8333, 0.2433], ["N", 1.0, 0.3333, 0.2433], ["H", 0.3333, 1.0, 0.2658], ["H", 0.1667, 0.1667, 0.2658], ["H", 0.3333, 0.5, 0.2658], ["H", 0.5, 0.8333, 0.2658], ["H", 0.6667, 0.6667, 0.2658], ["H", 0.6667, 0.1667, 0.2658], ["H", 0.8333, 0.5, 0.2658], ["H", 0.0, 0.8333, 0.2658], ["H", 1.0, 0.3333, 0.2658], ["O", 0.6488, 0.8321, 0.8158], ["Al", 0.9307, 0.0329, 0.7717], ["O", 0.2294, 0.1608, 0.8477], ["Be", 0.997, 0.9454, 0.7237], ["O", 0.2485, 0.2169, 0.7952], ["O", 0.6721, 0.8283, 0.6592], ["Al", 0.5256, 0.0374, 0.6947], ["Al", 0.231, 0.2276, 0.7507], ["O", 0.6919, 0.6022, 0.8069], ["O", 0.0343, 0.5019, 0.9593], ["O", 0.0608, 0.8117, 0.8191], ["O", 0.9141, 0.0395, 0.9092], ["O", 0.2061, 0.8749, 0.6544], ["O", 0.8946, 0.666, 0.6582], ["O", 0.8393, 0.8325, 0.863], ["Be", 0.7433, 0.2906, 0.7866], ["Al", 0.8642, 0.3533, 0.7353], ["O", 0.5246, 0.026, 0.9614], ["Al", 0.5654, 0.6523, 0.8043], ["Al", 0.4442, 0.5969, 0.9374], ["O", 0.9578, 0.3946, 0.7697], ["Al", 0.0977, 0.6491, 0.9349], ["Be", 0.1522, 0.7416, 0.8292], ["O", 0.5614, 0.6926, 0.7139], ["Al", 0.6634, 0.1794, 0.9429], ["O", 0.0857, 0.3241, 0.8167], ["O", 0.4029, 0.5502, 0.8233], ["O", 0.1729, 0.7767, 0.8623], ["O", 0.0249, 0.3459, 0.9077], ["O", 0.532, 0.3311, 0.8484], ["O", 0.6479, 0.9857, 0.704], ["O", 0.6908, 0.1359, 0.7993], ["O", 0.1123, 0.6835, 0.6882], ["O", 0.3907, 0.7073, 0.9573], ["O", 0.244, 0.481, 0.8672], ["Al", 0.5404, 0.0848, 0.8215], ["O", 0.8467, 0.9333, 0.7121], ["Al", 0.3356, 0.8442, 0.7467], ["Al", 0.8618, 0.503, 0.6752], ["Be", 0.3402, 0.5177, 0.7641], ["O", 0.5353, 0.4164, 0.7092], ["Al", 0.0043, 0.7902, 0.8577], ["Be", 0.8422, 0.568, 0.8949], ["Al", 0.0973, 0.5741, 0.776], ["O", 0.594, 0.5849, 0.8587], ["Al", 0.518, 0.8826, 0.9407], ["O", 0.5045, 0.5237, 0.6593], ["O", 0.9385, 0.0189, 0.8101], ["Be", 0.3479, 0.0839, 0.7751], ["Al", 0.8184, 0.961, 0.8415], ["O", 0.1012, 0.2755, 0.9622], ["Be", 0.0689, 0.3361, 0.7807], ["O", 0.7343, 0.4061, 0.8062], ["O", 0.5008, 0.6264, 0.7681], ["O", 0.7519, 0.9567, 0.7639], ["Al", 0.1717, 0.1541, 0.6778], ["O", 0.8277, 0.2177, 0.9605], ["Be", 0.7024, 0.4989, 0.7853], ["Al", 0.2183, 0.1002, 0.8843], ["Al", 0.2185, 0.4985, 0.8236], ["O", 0.9417, 0.929, 0.9606], ["Al", 0.9417, 0.7759, 0.9423], ["O", 0.9726, 0.1261, 0.8565], ["O", 0.2898, 0.4546, 0.9259], ["O", 0.678, 0.9683, 0.8603], ["Al", 0.3731, 0.2348, 0.8233], ["O", 0.5374, 0.0949, 0.8593], ["Be", 0.5431, 0.8573, 0.8394], ["Al", 0.5181, 0.3225, 0.6781], ["Al", 0.4324, 0.5886, 0.8634], ["O", 0.9961, 0.6664, 0.7656], ["Al", 0.7996, 0.9352, 0.9364], ["Al", 0.0401, 0.6737, 0.725], ["Al", 0.5577, 0.3014, 0.7367], ["O", 0.0219, 0.8225, 0.7123], ["O", 0.5054, 0.8775, 0.7555], ["O", 0.0445, 0.9869, 0.6604], ["Al", 0.5226, 0.529, 0.7363], ["O", 0.4749, 0.9745, 0.6588], ["O", 0.9555, 0.4284, 0.6571], ["Al", 0.7792, 0.9802, 0.6822], ["O", 0.3662, 0.6904, 0.6626], ["Al", 0.069, 0.8382, 0.7797], ["Al", 0.0154, 0.1959, 0.8912], ["Al", 0.238, 0.2825, 0.9382], ["Al", 0.6075, 0.0291, 0.8881], ["Al", 0.6648, 0.4888, 0.9456], ["O", 0.2042, 0.6316, 0.9088], ["O", 0.8178, 0.7925, 0.9169], ["O", 0.4219, 0.7448, 0.8594], ["O", 0.2565, 0.9214, 0.7696], ["Al", 0.0952, 0.1723, 0.8245], ["O", 0.3786, 0.1537, 0.8987], ["O", 0.0705, 0.9282, 0.8859], ["O", 0.529, 0.5218, 0.9587], ["O", 0.5334, 0.6678, 0.9043], ["O", 0.1946, 0.6727, 0.7433], ["O", 0.6567, 0.3325, 0.9594], ["Al", 0.6482, 0.8701, 0.7321], ["O", 0.3347, 0.4108, 0.7419], ["O", 0.4781, 0.9095, 0.8145], ["Al", 0.3056, 0.7674, 0.8826], ["O", 0.3655, 0.8996, 0.7093], ["O", 0.925, 0.2799, 0.7104], ["Be", 0.9245, 0.9195, 0.8922], ["O", 0.145, 0.1201, 0.7155], ["O", 0.6844, 0.3886, 0.6588], ["O", 0.6184, 0.4653, 0.7577], ["O", 0.3458, 0.2117, 0.6608], ["O", 0.324, 0.2269, 0.9609], ["O", 0.6917, 0.5156, 0.9074], ["O", 0.6971, 0.2771, 0.7519], ["O", 0.0566, 0.2065, 0.7626], ["O", 0.6539, 0.8439, 0.9606], ["Al", 0.0475, 0.8149, 0.6745], ["O", 0.1506, 0.6184, 0.8147], ["Be", 0.1914, 0.4794, 0.9002], ["Al", 0.9783, 0.2943, 0.6752], ["O", 0.8488, 0.1311, 0.6587], ["O", 0.9633, 0.6564, 0.9156], ["Al", 0.617, 0.9488, 0.7877], ["O", 0.8525, 0.6002, 0.8615], ["O", 0.2118, 0.4948, 0.7797], ["O", 0.8832, 0.5047, 0.7143], ["O", 0.682, 0.0067, 0.9226], ["O", 0.6531, 0.2102, 0.905], ["O", 0.3819, 0.1892, 0.7502], ["Al", 0.2907, 0.7988, 0.6764], ["Al", 0.6906, 0.6775, 0.8896], ["O", 0.1306, 0.2861, 0.6622], ["O", 0.1106, 0.7906, 0.958], ["O", 0.1709, 0.206, 0.9042], ["Al", 0.5307, 0.2259, 0.8801], ["O", 0.4296, 0.1333, 0.805], ["O", 0.5468, 0.2015, 0.7012], ["Al", 0.6892, 0.5012, 0.8379], ["Al", 0.5209, 0.6755, 0.6755], ["Al", 0.9954, 0.3349, 0.9459], ["O", 0.8122, 0.6305, 0.9633], ["O", 0.4382, 0.8956, 0.906], ["O", 0.0065, 0.9345, 0.76]]}, "structure_after_r2scan": {"lattice_angstrom": [[9.567, 5.524, 0.0], [-9.567, 5.524, 0.0], [0.0, 0.0, 45.325]], "sites_fractional": [["Ga", 0.9978, 0.4896, 0.6172], ["Ga", 0.1733, 0.8362, 0.616], ["Ga", 0.0072, 0.9991, 0.6187], ["Ga", 0.1659, 0.3287, 0.6207], ["Ga", 0.3366, 0.6673, 0.62], ["Ga", 0.3382, 0.1689, 0.62], ["Ga", 0.5013, 0.5021, 0.6196], ["Ga", 0.6698, 0.832, 0.6184], ["Ga", 0.503, 0.0023, 0.6188], ["Ga", 0.6728, 0.3375, 0.62], ["Ga", 0.8379, 0.6646, 0.6184], ["Ga", 0.8319, 0.1581, 0.6187], ["N", 0.1673, 0.662, 0.6058], ["N", 0.3378, 0.0049, 0.6038], ["N", 0.1713, 0.1676, 0.6053], ["N", 0.3294, 0.4975, 0.6058], ["N", 0.502, 0.8329, 0.6049], ["N", 0.5038, 0.3354, 0.6057], ["N", 0.6717, 0.6663, 0.6049], ["N", 0.8381, 0.9956, 0.6048], ["N", 0.6724, 0.1702, 0.6052], ["N", 0.8371, 0.4996, 0.6039], ["N", 0.0031, 0.8326, 0.604], ["N", 0.0009, 0.3247, 0.6044], ["Ga", 0.167, 0.6656, 0.5619], ["Ga", 0.3346, 0.002, 0.5614], ["Ga", 0.1677, 0.1673, 0.5621], ["Ga", 0.3322, 0.4993, 0.5624], ["Ga", 0.5001, 0.8334, 0.5619], ["Ga", 0.5005, 0.3336, 0.5624], ["Ga", 0.6674, 0.6665, 0.562], ["Ga", 0.8341, 0.9993, 0.5617], ["Ga", 0.6676, 0.1678, 0.5621], ["Ga", 0.8332, 0.4998, 0.5614], ["Ga", 0.9997, 0.8332, 0.5614], ["Ga", 0.0005, 0.3316, 0.5617], ["N", 0.0, 0.5, 0.5476], ["N", 0.1667, 0.8333, 0.5476], ["N", 0.0, 0.0, 0.5476], ["N", 0.1667, 0.3333, 0.5476], ["N", 0.3333, 0.6667, 0.5476], ["N", 0.3333, 0.1667, 0.5476], ["N", 0.5, 0.5, 0.5476], ["N", 0.6667, 0.8333, 0.5476], ["N", 0.5, 0.0, 0.5476], ["N", 0.6667, 0.3333, 0.5476], ["N", 0.8333, 0.6667, 0.5476], ["N", 0.8333, 0.1667, 0.5476], ["Ga", 0.0, 0.5, 0.5044], ["Ga", 0.1667, 0.8333, 0.5044], ["Ga", 0.0, 0.0, 0.5044], ["Ga", 0.1667, 0.3333, 0.5044], ["Ga", 0.3333, 0.6667, 0.5044], ["Ga", 0.3333, 0.1667, 0.5044], ["Ga", 0.5, 0.5, 0.5044], ["Ga", 0.6667, 0.8333, 0.5044], ["Ga", 0.5, 0.0, 0.5044], ["Ga", 0.6667, 0.3333, 0.5044], ["Ga", 0.8333, 0.6667, 0.5044], ["Ga", 0.8333, 0.1667, 0.5044], ["N", 0.1667, 0.6667, 0.4903], ["N", 0.3333, 1.0, 0.4903], ["N", 0.1667, 0.1667, 0.4903], ["N", 0.3333, 0.5, 0.4903], ["N", 0.5, 0.8333, 0.4903], ["N", 0.5, 0.3333, 0.4903], ["N", 0.6667, 0.6667, 0.4903], ["N", 0.8333, 1.0, 0.4903], ["N", 0.6667, 0.1667, 0.4903], ["N", 0.8333, 0.5, 0.4903], ["N", 0.0, 0.8333, 0.4903], ["N", 1.0, 0.3333, 0.4903], ["Ga", 0.1667, 0.6667, 0.4471], ["Ga", 0.3333, 1.0, 0.4471], ["Ga", 0.1667, 0.1667, 0.4471], ["Ga", 0.3333, 0.5, 0.4471], ["Ga", 0.5, 0.8333, 0.4471], ["Ga", 0.5, 0.3333, 0.4471], ["Ga", 0.6667, 0.6667, 0.4471], ["Ga", 0.8333, 1.0, 0.4471], ["Ga", 0.6667, 0.1667, 0.4471], ["Ga", 0.8333, 0.5, 0.4471], ["Ga", 0.0, 0.8333, 0.4471], ["Ga", 1.0, 0.3333, 0.4471], ["N", 0.0, 0.5, 0.433], ["N", 0.1667, 0.8333, 0.433], ["N", 0.0, 0.0, 0.433], ["N", 0.1667, 0.3333, 0.433], ["N", 0.3333, 0.6667, 0.433], ["N", 0.3333, 0.1667, 0.433], ["N", 0.5, 0.5, 0.433], ["N", 0.6667, 0.8333, 0.433], ["N", 0.5, 0.0, 0.433], ["N", 0.6667, 0.3333, 0.433], ["N", 0.8333, 0.6667, 0.433], ["N", 0.8333, 0.1667, 0.433], ["Ga", 0.0, 0.5, 0.3898], ["Ga", 0.1667, 0.8333, 0.3898], ["Ga", 0.0, 0.0, 0.3898], ["Ga", 0.1667, 0.3333, 0.3898], ["Ga", 0.3333, 0.6667, 0.3898], ["Ga", 0.3333, 0.1667, 0.3898], ["Ga", 0.5, 0.5, 0.3898], ["Ga", 0.6667, 0.8333, 0.3898], ["Ga", 0.5, 0.0, 0.3898], ["Ga", 0.6667, 0.3333, 0.3898], ["Ga", 0.8333, 0.6667, 0.3898], ["Ga", 0.8333, 0.1667, 0.3898], ["N", 0.1667, 0.6667, 0.3757], ["N", 0.3333, 1.0, 0.3757], ["N", 0.1667, 0.1667, 0.3757], ["N", 0.3333, 0.5, 0.3757], ["N", 0.5, 0.8333, 0.3757], ["N", 0.5, 0.3333, 0.3757], ["N", 0.6667, 0.6667, 0.3757], ["N", 0.8333, 1.0, 0.3757], ["N", 0.6667, 0.1667, 0.3757], ["N", 0.8333, 0.5, 0.3757], ["N", 0.0, 0.8333, 0.3757], ["N", 1.0, 0.3333, 0.3757], ["H", 0.3333, 1.0, 0.3532], ["H", 0.1667, 0.1667, 0.3532], ["H", 0.3333, 0.5, 0.3532], ["H", 0.5, 0.8333, 0.3532], ["H", 0.6667, 0.6667, 0.3532], ["H", 0.6667, 0.1667, 0.3532], ["H", 0.8333, 0.5, 0.3532], ["H", 0.0, 0.8333, 0.3532], ["H", 1.0, 0.3333, 0.3532], ["Ga", 0.0016, 0.5033, 0.0009], ["Ga", 0.1594, 0.8311, 0.998], ["Ga", 0.9934, 0.9934, 0.9997], ["Ga", 0.1592, 0.3254, 0.0006], ["Ga", 0.3386, 0.673, 0.9988], ["Ga", 0.3289, 0.1738, 0.9971], ["Ga", 0.4982, 0.5003, 0.0003], ["Ga", 0.6639, 0.8384, 0.0015], ["Ga", 0.496, 0.0026, 0.0006], ["Ga", 0.6639, 0.3323, 0.0005], ["Ga", 0.8269, 0.6627, 0.0032], ["Ga", 0.828, 0.1706, 0.0009], ["N", 0.1702, 0.6706, 0.013], ["N", 0.3256, 0.002, 0.0117], ["N", 0.1588, 0.1604, 0.0144], ["N", 0.3288, 0.4987, 0.0123], ["N", 0.4973, 0.837, 0.0153], ["N", 0.4988, 0.3351, 0.0142], ["N", 0.6622, 0.6695, 0.015], ["N", 0.8332, 0.0056, 0.0142], ["N", 0.6624, 0.1678, 0.0152], ["N", 0.8328, 0.4971, 0.0149], ["N", 0.9963, 0.8294, 0.0149], ["N", 0.9977, 0.3353, 0.0147], ["Ga", 0.1679, 0.668, 0.0567], ["Ga", 0.3316, 0.0006, 0.0559], ["Ga", 0.1658, 0.1653, 0.057], ["Ga", 0.3327, 0.5001, 0.0565], ["Ga", 0.4995, 0.8339, 0.0576], ["Ga", 0.4995, 0.3331, 0.057], ["Ga", 0.6657, 0.6671, 0.0577], ["Ga", 0.8341, 0.0013, 0.0572], ["Ga", 0.6661, 0.1668, 0.0577], ["Ga", 0.8332, 0.4988, 0.0577], ["Ga", 0.0005, 0.8335, 0.0575], ["Ga", 0.9997, 0.3335, 0.0574], ["N", 0.0, 0.5, 0.0714], ["N", 0.1667, 0.8333, 0.0714], ["N", 0.0, 0.0, 0.0714], ["N", 0.1667, 0.3333, 0.0714], ["N", 0.3333, 0.6667, 0.0714], ["N", 0.3333, 0.1667, 0.0714], ["N", 0.5, 0.5, 0.0714], ["N", 0.6667, 0.8333, 0.0714], ["N", 0.5, 0.0, 0.0714], ["N", 0.6667, 0.3333, 0.0714], ["N", 0.8333, 0.6667, 0.0714], ["N", 0.8333, 0.1667, 0.0714], ["Ga", 0.0, 0.5, 0.1146], ["Ga", 0.1667, 0.8333, 0.1146], ["Ga", 0.0, 0.0, 0.1146], ["Ga", 0.1667, 0.3333, 0.1146], ["Ga", 0.3333, 0.6667, 0.1146], ["Ga", 0.3333, 0.1667, 0.1146], ["Ga", 0.5, 0.5, 0.1146], ["Ga", 0.6667, 0.8333, 0.1146], ["Ga", 0.5, 0.0, 0.1146], ["Ga", 0.6667, 0.3333, 0.1146], ["Ga", 0.8333, 0.6667, 0.1146], ["Ga", 0.8333, 0.1667, 0.1146], ["N", 0.1667, 0.6667, 0.1287], ["N", 0.3333, 1.0, 0.1287], ["N", 0.1667, 0.1667, 0.1287], ["N", 0.3333, 0.5, 0.1287], ["N", 0.5, 0.8333, 0.1287], ["N", 0.5, 0.3333, 0.1287], ["N", 0.6667, 0.6667, 0.1287], ["N", 0.8333, 1.0, 0.1287], ["N", 0.6667, 0.1667, 0.1287], ["N", 0.8333, 0.5, 0.1287], ["N", 0.0, 0.8333, 0.1287], ["N", 1.0, 0.3333, 0.1287], ["Ga", 0.1667, 0.6667, 0.1719], ["Ga", 0.3333, 1.0, 0.1719], ["Ga", 0.1667, 0.1667, 0.1719], ["Ga", 0.3333, 0.5, 0.1719], ["Ga", 0.5, 0.8333, 0.1719], ["Ga", 0.5, 0.3333, 0.1719], ["Ga", 0.6667, 0.6667, 0.1719], ["Ga", 0.8333, 1.0, 0.1719], ["Ga", 0.6667, 0.1667, 0.1719], ["Ga", 0.8333, 0.5, 0.1719], ["Ga", 0.0, 0.8333, 0.1719], ["Ga", 1.0, 0.3333, 0.1719], ["N", 0.0, 0.5, 0.186], ["N", 0.1667, 0.8333, 0.186], ["N", 0.0, 0.0, 0.186], ["N", 0.1667, 0.3333, 0.186], ["N", 0.3333, 0.6667, 0.186], ["N", 0.3333, 0.1667, 0.186], ["N", 0.5, 0.5, 0.186], ["N", 0.6667, 0.8333, 0.186], ["N", 0.5, 0.0, 0.186], ["N", 0.6667, 0.3333, 0.186], ["N", 0.8333, 0.6667, 0.186], ["N", 0.8333, 0.1667, 0.186], ["Ga", 0.0, 0.5, 0.2292], ["Ga", 0.1667, 0.8333, 0.2292], ["Ga", 0.0, 0.0, 0.2292], ["Ga", 0.1667, 0.3333, 0.2292], ["Ga", 0.3333, 0.6667, 0.2292], ["Ga", 0.3333, 0.1667, 0.2292], ["Ga", 0.5, 0.5, 0.2292], ["Ga", 0.6667, 0.8333, 0.2292], ["Ga", 0.5, 0.0, 0.2292], ["Ga", 0.6667, 0.3333, 0.2292], ["Ga", 0.8333, 0.6667, 0.2292], ["Ga", 0.8333, 0.1667, 0.2292], ["N", 0.1667, 0.6667, 0.2433], ["N", 0.3333, 1.0, 0.2433], ["N", 0.1667, 0.1667, 0.2433], ["N", 0.3333, 0.5, 0.2433], ["N", 0.5, 0.8333, 0.2433], ["N", 0.5, 0.3333, 0.2433], ["N", 0.6667, 0.6667, 0.2433], ["N", 0.8333, 1.0, 0.2433], ["N", 0.6667, 0.1667, 0.2433], ["N", 0.8333, 0.5, 0.2433], ["N", 0.0, 0.8333, 0.2433], ["N", 1.0, 0.3333, 0.2433], ["H", 0.3333, 1.0, 0.2658], ["H", 0.1667, 0.1667, 0.2658], ["H", 0.3333, 0.5, 0.2658], ["H", 0.5, 0.8333, 0.2658], ["H", 0.6667, 0.6667, 0.2658], ["H", 0.6667, 0.1667, 0.2658], ["H", 0.8333, 0.5, 0.2658], ["H", 0.0, 0.8333, 0.2658], ["H", 1.0, 0.3333, 0.2658], ["O", 0.622, 0.833, 0.8152], ["Al", 0.9039, 0.027, 0.7701], ["O", 0.2056, 0.1646, 0.8468], ["Be", 0.9981, 0.9561, 0.723], ["O", 0.2281, 0.2247, 0.7947], ["O", 0.6618, 0.8321, 0.6594], ["Al", 0.5093, 0.0288, 0.6944], ["Al", 0.2139, 0.2299, 0.7511], ["O", 0.6654, 0.6031, 0.8082], ["O", 0.0285, 0.5016, 0.9594], ["O", 0.0594, 0.8177, 0.819], ["O", 0.8947, 0.0363, 0.9093], ["O", 0.1887, 0.8504, 0.6563], ["O", 0.8873, 0.6706, 0.6583], ["O", 0.7927, 0.8396, 0.8657], ["Be", 0.7073, 0.2855, 0.7885], ["Al", 0.8402, 0.3523, 0.7357], ["O", 0.5166, 0.0199, 0.9607], ["Al", 0.5453, 0.6579, 0.8019], ["Al", 0.4392, 0.5975, 0.9378], ["O", 0.943, 0.3976, 0.7683], ["Al", 0.0896, 0.6449, 0.9343], ["Be", 0.159, 0.753, 0.8275], ["O", 0.5408, 0.6876, 0.7129], ["Al", 0.6558, 0.1709, 0.9407], ["O", 0.0572, 0.3218, 0.8145], ["O", 0.3824, 0.5446, 0.8198], ["O", 0.1689, 0.7744, 0.8616], ["O", 0.0162, 0.3487, 0.9078], ["O", 0.5073, 0.3356, 0.8483], ["O", 0.6245, 0.9677, 0.7054], ["O", 0.658, 0.1312, 0.8005], ["O", 0.0722, 0.6418, 0.6894], ["O", 0.3897, 0.705, 0.9585], ["O", 0.2199, 0.473, 0.8641], ["Al", 0.5069, 0.0768, 0.823], ["O", 0.8643, 0.9505, 0.7091], ["Al", 0.3083, 0.8452, 0.7456], ["Al", 0.8749, 0.5137, 0.6766], ["Be", 0.3228, 0.5217, 0.7622], ["O", 0.5193, 0.4096, 0.7084], ["Al", 0.0075, 0.7826, 0.8573], ["Be", 0.828, 0.5776, 0.8946], ["Al", 0.0789, 0.5742, 0.7753], ["O", 0.5649, 0.5831, 0.8632], ["Al", 0.521, 0.8784, 0.9377], ["O", 0.4922, 0.5335, 0.6581], ["O", 0.9105, 0.0201, 0.8093], ["Be", 0.3288, 0.0843, 0.7752], ["Al", 0.7939, 0.9695, 0.8419], ["O", 0.1119, 0.2921, 0.9607], ["Be", 0.0449, 0.333, 0.7785], ["O", 0.7085, 0.407, 0.8074], ["O", 0.4857, 0.6391, 0.7652], ["O", 0.7213, 0.9463, 0.763], ["Al", 0.1711, 0.1608, 0.6782], ["O", 0.8246, 0.2167, 0.9604], ["Be", 0.6772, 0.4994, 0.7865], ["Al", 0.1957, 0.1012, 0.8828], ["Al", 0.1944, 0.4927, 0.8208], ["O", 0.946, 0.9291, 0.961], ["Al", 0.9391, 0.7724, 0.9423], ["O", 0.9499, 0.1304, 0.8562], ["O", 0.3011, 0.4565, 0.9205], ["O", 0.6517, 0.9847, 0.8575], ["Al", 0.35, 0.2386, 0.8227], ["O", 0.4937, 0.0905, 0.8604], ["Be", 0.5214, 0.8567, 0.8396], ["Al", 0.5164, 0.3086, 0.6795], ["Al", 0.4035, 0.5737, 0.8586], ["O", 0.9763, 0.667, 0.7662], ["Al", 0.8072, 0.9318, 0.9383], ["Al", 0.0123, 0.6678, 0.726], ["Al", 0.5393, 0.3006, 0.7378], ["O", 0.0247, 0.8281, 0.7117], ["O", 0.4738, 0.879, 0.7567], ["O", 0.0511, 0.9942, 0.6591], ["Al", 0.5044, 0.5248, 0.7344], ["O", 0.5015, 0.0267, 0.6571], ["O", 0.947, 0.4226, 0.656], ["Al", 0.7663, 0.9792, 0.6842], ["O", 0.3526, 0.6938, 0.6624], ["Al", 0.0514, 0.8392, 0.7798], ["Al", 0.9918, 0.1931, 0.8914], ["Al", 0.2411, 0.2839, 0.9354], ["Al", 0.5833, 0.0376, 0.8874], ["Al", 0.6582, 0.4863, 0.9453], ["O", 0.1972, 0.6264, 0.9086], ["O", 0.8208, 0.7941, 0.9174], ["O", 0.4117, 0.737, 0.8604], ["O", 0.2357, 0.9237, 0.7685], ["Al", 0.0692, 0.1731, 0.8236], ["O", 0.3541, 0.1688, 0.8996], ["O", 0.0493, 0.9263, 0.8817], ["O", 0.524, 0.5217, 0.959], ["O", 0.5529, 0.7239, 0.9134], ["O", 0.173, 0.6729, 0.7426], ["O", 0.6536, 0.3309, 0.959], ["Al", 0.5942, 0.8461, 0.7352], ["O", 0.3181, 0.413, 0.741], ["O", 0.4445, 0.9016, 0.8154], ["Al", 0.2974, 0.7636, 0.8832], ["O", 0.3446, 0.884, 0.7071], ["O", 0.9016, 0.2832, 0.7098], ["Be", 0.9039, 0.9167, 0.8909], ["O", 0.1434, 0.1243, 0.7156], ["O", 0.6818, 0.3866, 0.6599], ["O", 0.5964, 0.4673, 0.7582], ["O", 0.3432, 0.2124, 0.6611], ["O", 0.3205, 0.2291, 0.9604], ["O", 0.6797, 0.5226, 0.9076], ["O", 0.6764, 0.2774, 0.7539], ["O", 0.0327, 0.2019, 0.7611], ["O", 0.6649, 0.8729, 0.9621], ["Al", 0.0317, 0.8291, 0.6733], ["O", 0.139, 0.6215, 0.8132], ["Be", 0.1813, 0.4756, 0.8983], ["Al", 0.9661, 0.2903, 0.6758], ["O", 0.8397, 0.1274, 0.6593], ["O", 0.9575, 0.6548, 0.9147], ["Al", 0.5906, 0.9489, 0.7885], ["O", 0.8393, 0.6127, 0.8611], ["O", 0.1931, 0.4932, 0.778], ["O", 0.8526, 0.5023, 0.716], ["O", 0.6697, 0.028, 0.9205], ["O", 0.6306, 0.2185, 0.904], ["O", 0.3652, 0.1924, 0.7513], ["Al", 0.246, 0.7576, 0.6795], ["Al", 0.6728, 0.6978, 0.891], ["O", 0.1229, 0.2863, 0.6626], ["O", 0.1056, 0.7864, 0.9577], ["O", 0.1444, 0.1989, 0.9042], ["Al", 0.5052, 0.2322, 0.8806], ["O", 0.4017, 0.1302, 0.8057], ["O", 0.5304, 0.1905, 0.7047], ["Al", 0.6667, 0.5053, 0.8393], ["Al", 0.5094, 0.6811, 0.6745], ["Al", 0.991, 0.3357, 0.946], ["O", 0.8069, 0.6288, 0.9632], ["O", 0.4228, 0.8955, 0.9058], ["O", 0.9888, 0.934, 0.76]]}, "definitions": "The barrier for holes is the channel's valence edge less the insulator's, and that for electrons is the insulator's conduction edge less the channel's. By our own rule, the glass's valence edge passes over one filled level for every 20 anions, which in oxides usually puts it 0.2 to 0.7 eV under the highest, and with nitrogen can put it further. Its conduction edge passes over up to as many empty levels that are spread over fewer than ten atoms.", "run_times": ["r²SCAN and HSE06 on the channel's crystal (4 atoms): 11 s on 16 vCPUs (Intel Xeon).", "melt, quench and vibrations of the glass with PET-MAD, 6 runs (132 atoms): 2,837 to 5,105 s each on 4 vCPUs (AMD EPYC).", "r²SCAN relaxation of the glass in the DFT code, 6 runs (132 atoms): 118 to 275 s each on 16 vCPUs (AMD EPYC).", "levels of the glass in the DFT code, once with HSE06 and twice with dielectric-dependent PBE0, 6 runs (132 atoms): 145 to 341 s each on 16 vCPUs (AMD EPYC, Intel Xeon).", "melt and quench of the insulator on the channel with PET-MAD, 10 runs (309 atoms): 724 to 2,104 s each on 16 vCPUs (AMD EPYC, Intel Xeon).", "r²SCAN relaxation of the stack in the DFT code, 10 runs (399 atoms): 314 to 657 s each on 16 vCPUs (AMD EPYC, Intel Xeon)."]}